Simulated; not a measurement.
{"formula": "Sc2TaNbC4", "space_group": "P2/m", "property": "Bader charges", "method": {"name": "r²SCAN, with Bader's analysis of the density", "program": "our DFT code", "known_error": "In our tests on over 100 crystals, our DFT code's and VASP's mean charges of an element differed by 0.01 e in the median, and by about 0.3 e at most, in perchlorates, where our DFT code's match a calculation with all the electrons."}, "notes": ["A Bader charge is not an oxidation state: in a salt it's usually smaller, and in an alloy it also counts how the atoms share the space.", "Our own script averages the atoms' charges, and gives any maximum of the density on a bond between two like atoms of a non-metal or metalloid to those atoms.", "Electrons between the atoms, as in an electride, count as an atom's unless the density has a maximum there.", "The values leave out spin–orbit coupling."], "values": {"mean_charges_e": {"Sc": 1.72, "Ta": 2.1, "Nb": 1.95, "C": -1.87}, "mean_basin_volumes_Å3": {"Sc": 8.9, "Ta": 10.9, "Nb": 10.8, "C": 13.6}}, "structure": {"cell": {"a": 5.539, "b": 3.198, "c": 5.613, "beta": 109.24}, "sites": [["Sc", "1a", 0, 0, 0], ["Sc", "1e", 0.5, 0.5, 0], ["Ta", "1f", 0, 0.5, 0.5], ["Nb", "1g", 0.5, 0, 0.5], ["C", "2m", 0.2436, 0, 0.7343], ["C", "2n", 0.2538, 0.5, 0.2649]], "relaxed_in": "r²SCAN", "starting_structure": "a calculated one from the Alexandria database"}, "ground_state": {"method": "r²SCAN", "program": "our DFT code", "energy_above_hull_meV_per_atom": 1, "magnetic_order": "none"}, "run_times": {"this_property": ["Our DFT code, r²SCAN single point with Bader charges (8 atoms, 972 k-points): 11 s on 16 vCPUs (AMD EPYC)."]}}